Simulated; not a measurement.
{"formula": "WC", "space_group": "P-6m2", "property": "dilute substitutional solute", "of": {"solute": "Bi"}, "method": {"name": "r²SCAN supercell, relaxed in a fixed cell and corrected for its strain", "program": "dft", "known_error": "In pure non-magnetic metals, plain r²SCAN missed 22 measured heats of solution by 0.13 eV on average and up to 0.5, 32 changes of volume by 0.6 Å³ and up to 3.8, with transition metals' the worst, and 18 bindings with a vacancy by 0.07 eV and up to 0.2, and all three heats at saturation were 0.3 to 0.7 eV too high; no compound was checked."}, "notes": ["One atom of Bi took the place of one of W or C in a supercell of 64 atoms that repeats every 9.6 Å, and the atoms were relaxed in the fixed cell. Each of two unlike sites was calculated.", "No site between the atoms was calculated. Each relaxation kept its starting symmetry, so a lower form with less would have been missed. Zero-point motion and the entropy of vibrations are left out.", "The values leave out spin–orbit coupling."], "caution": "Some of these results are doubtful; see the notes after them.", "values": {"replaces": "W", "heat_of_solution_from_its_element_eV": 8.07, "chemical_potential_of_the_replaced_atom_for_that_heat_from_its_element_eV": -0.35, "heat_of_solution_at_saturation_eV": 8.07, "change_of_volume_Å3_per_solute_atom": 8.4}, "structure": {"cell": {"a": 2.912, "c": 2.836}, "sites": [["W", "1a", 0, 0, 0], ["C", "1d", "1/3", "2/3", 0.5]], "relaxed_in": "r²SCAN", "starting_structure": "a measured one from the Crystallography Open Database"}, "ground_state": {"method": "r²SCAN", "program": "dft", "energy_above_hull_meV_per_atom": 0, "magnetic_order": "none"}, "notes_on_the_results": {"notes": ["Its heat of solution on W is 8.07 eV, counted from rhombohedral Bi (space group R-3m). That is for the growth of the host that favours the solute most, with a chemical potential, counted from the element at 0 K, of −0.35 eV for W, in equilibrium with elemental C. It would be 11.00 eV on C, in the growth that favours each. None of the compounds of Bi that were calculated would form first in that growth, so the heat at saturation is the same. The higher that is, the less dissolves.", "Relaxing moves the nearest atoms: 6 C by 0.17 Å outwards on average. By the cell's stress and the host's bulk modulus, each atom of Bi would swell the crystal by 8.4 Å³, or 81% of a mean atom's volume. For the fixed cell's strain, 0.09 eV has been taken off its energy there. For so large a misfit, larger cells changed the heats by up to 0.2 eV in our tests. No moment was put on the solute."]}, "run_times": {"this_property": ["Choice of a supercell: 3 s on 16 vCPUs (AMD EPYC).", "r²SCAN single point, 3 runs (2 atoms, 6,912 k-points): 9 to 16 s each on 4 vCPUs (Intel Xeon), summing to 40 s.", "r²SCAN single point, 4 runs (64 atoms): from 43 s (3×3×3 k-mesh, spin-polarised) to 2.3 min (6×6×6 k-mesh) on 16 vCPUs (AMD EPYC), summing to 5.6 min.", "r²SCAN relaxation in a fixed cell, 4 runs (64 atoms, 3×3×3 k-mesh): from 34 s to 44 s (both of those: 6 steps) on 16 vCPUs (AMD EPYC), summing to 2.6 min.", "Together these used 2.2 vCPU-hours.", "Its runs, timed or not, include those on the perfect crystal, but not any shared ones behind its elements' energies and its competing phases."]}}